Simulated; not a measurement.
{"formula": "Y3Mg3RhAu2", "space_group": "P-62m", "property": "Mössbauer parameters", "of": {"nucleus": "197Au"}, "method": {"name": "r²SCAN", "program": "dft", "known_error": "Those of linear gold(I) were 11 to 38% too small, and those of square-planar gold(III) up to 1.9 mm/s off, most of all where the measured one is near zero."}, "notes": ["Spin–orbit coupling is left out, which can move the gradients at and beside Au. In our tests it moved some heavy elements' by next to nothing, and Bi's in Bi₂Se₃ by over half.", "The line was fitted to shifts from −1.47 to +2.45 mm/s, so one outside that range may be further off."], "values": {"sites": {"Au": {"isomer_shift_mm_per_s": null, "quadrupole_splitting_mm_per_s": 0.76, "Vzz_1e21_V_per_m2": 7.18, "asymmetry": 0, "Vzz_axis": "along c"}}}, "structure": {"cell": {"a": 7.414, "c": 4.176}, "sites": [["Y", "3f", 0.4027, 0, 0], ["Mg", "3g", 0.7621, 0, 0.5], ["Rh", "1a", 0, 0, 0], ["Au", "2d", "1/3", "2/3", 0.5]], "relaxed_in": "r²SCAN", "starting_structure": "a calculated one from the Open Quantum Materials Database"}, "ground_state": {"method": "r²SCAN", "program": "dft", "energy_above_hull_meV_per_atom": 21, "magnetic_order": "none"}, "notes_on_the_results": {"notes": ["The parameters are for atoms at rest. Velocities are for the γ ray of 77.3 keV. The splitting has the sign of eQVzz, for the ground level's tabulated quadrupole moment Q of +547 mb (Stone, IAEA, INDC(NDS)-0833, 2021).", "At Au the isomer shift comes out as +6.73 mm/s.", "By Löwdin's projections in the DFT code, Au's d orbitals hold 9.64 electrons, and dxy + dx²−y² − (dxz + dyz)/2 − dz² is +0.03, with z along the axis of Vzz. These counts move charge from anions to cations, so they compare only between sites with like neighbours, and to about 0.03 electron. A positive imbalance makes Vzz more positive, but uneven p orbitals, which aren't counted, often outweigh it.", "The isomer shift is against a source in Pt, from the density at the nucleus by a straight line that is fitted to the measured shifts of 12 sites. It misses those by nearly a fifth of their range, so the shift isn't given as a value."]}, "run_times": {"this_property": ["r²SCAN single point with electric field gradients (9 atoms, 2,420 k-points): 3.8 min on 4 vCPUs (Intel Xeon).", "r²SCAN single point with electric field gradients on a coarser k-mesh as a check (9 atoms, 1,215 k-points): 86 s on 4 vCPUs (Intel Xeon).", "r²SCAN single point (9 atoms, 588 k-points): 30 s on 4 vCPUs (AMD EPYC).", "Together these used 23 vCPU-minutes."]}}